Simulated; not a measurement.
{"formula": "NiRuIr2", "space_group": "P4/mmm", "property": "band gap", "method": {"name": "HSE06, without phonons or spin–orbit coupling", "program": "dft", "known_error": "In our tests HSE06 closed several narrow gaps, of up to 0.3 eV, and an optical one of 0.75 eV. A zero can also be false where the real crystal has a lower symmetry."}, "notes": ["The remaining notes are on the crystal's structure and ground state.", "r²SCAN can give a metal moments that are too large, or that the real one lacks, and can choose the wrong order."], "values": {"band_gap_eV": 0.0}, "structure": {"cell": {"a": 2.687, "c": 7.301}, "sites": [["Ni", "1a", 0, 0, 0], ["Ru", "1b", 0, 0, 0.5], ["Ir", "2h", 0.5, 0.5, 0.2432]], "relaxed_in": "r²SCAN", "starting_structure": "a calculated one from the Alexandria database"}, "ground_state": {"method": "r²SCAN", "program": "dft", "energy_above_hull_meV_per_atom": 40, "band_gap_eV": 0.0, "band_gap_with_spin_orbit_eV": 0.0, "magnetic_order": "ferromagnetic"}, "notes_on_the_results": {"notes": ["Neither spin has a gap at the Fermi level in HSE06."]}, "run_times": {"this_property": ["HSE06 single point with band energies (4 atoms, 288 k-points, bands at 8 k-points, spin-polarised): 28 s on 16 vCPUs (Intel Xeon).", "HSE06 single point (4 atoms, 288 k-points, spin-polarised): 10 s on 16 vCPUs (AMD EPYC).", "Together these used 10 vCPU-minutes."]}}